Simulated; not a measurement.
{"formula": "Cd5TeS4", "space_group": "R3m", "property": "a calculation that gave no result", "of": {"calculation": "an absorption spectrum with spin–orbit coupling", "settings": {"gap": "HSE06", "wavelength": 589, "thickness": 500}}, "method": {"name": "an absorption spectrum with spin–orbit coupling, for the crystal as relaxed in r²SCAN+rVV10", "program": "dft"}, "notes": ["The remaining notes are on the crystal's structure and ground state.", "The ground state's two gaps alone don't show whether spin–orbit coupling has inverted the bands.", "With spin–orbit coupling a gap in r²SCAN+rVV10 is usually too narrow, unless the bands are inverted, so it needn't be nearer the real one than the gap without."], "caution": "The crystal's structure or ground state is in some doubt; see the notes after the results.", "structure": {"cell": {"a": 4.226, "c": 51.896}, "sites": [["Cd", "3a", 0, 0, 0], ["Cd", "3a", 0, 0, 0.1909], ["Cd", "3a", 0, 0, 0.3966], ["Cd", "3a", 0, 0, 0.5883], ["Cd", "3a", 0, 0, 0.7938], ["Te", "3a", 0, 0, 0.6425], ["S", "3a", 0, 0, 0.0485], ["S", "3a", 0, 0, 0.2399], ["S", "3a", 0, 0, 0.4456], ["S", "3a", 0, 0, 0.8427]], "relaxed_in": "r²SCAN+rVV10", "starting_structure": "a calculated one from the Alexandria database"}, "ground_state": {"method": "r²SCAN+rVV10", "program": "dft", "energy_above_hull_meV_per_atom": 33, "magnetic_order": "none"}, "notes_on_the_results": {"notes": ["With spin–orbit coupling r²SCAN's bands have no gap, against 0.21 eV without it, and a metal's spectrum with the coupling hasn't been set up here.", "The remaining notes are on the crystal's structure and ground state.", "Another structure of this formula, one from the Materials Project in space group I-4m2, lies 10 meV per atom below the crystal.", "In r²SCAN+rVV10, a gap as narrow as this crystal's is often half the real one, or less."]}, "run_times": {"this_calculation": ["r²SCAN single point, 2 runs (10 atoms): 9 s (49 k-points) and 15 s (169 k-points) on 4 vCPUs (AMD EPYC).", "r²SCAN single point with band energies, 2 runs (10 atoms, 121 k-points): 14 s (bands at 3 k-points) and 29 s (bands at 60 k-points) on 4 vCPUs (AMD EPYC).", "r²SCAN+SOC single point with band energies (10 atoms, 64 k-points, with a search for the band edges over many further k-points): 19 s on 16 vCPUs (AMD EPYC).", "Together these used 9.5 vCPU-minutes."]}}